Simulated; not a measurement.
{"formula": "YBiO3", "space_group": "R3c", "property": "point defect", "of": {"defect": "Sm on Bi's site"}, "method": {"name": "r²SCAN supercell at one k-point, searched from several starting structures in PBEsol, corrected for its size, and set against HSE06's band edges, with the 4f electrons of Sm held in the core, as many as Sm³⁺ has", "program": "VASP 6.6.1, with our DFT code for the band edges and the permittivity, and pydefect 0.10.1 for the correction", "known_error": "This sort of defect wasn't checked systematically, but donors' levels deeper than 0.1 eV were 0.4 eV from measured ones on average, and anion vacancies' 0.6 eV; any level at which the 4f shell of Sm gains or loses an electron is missing, and so is any charge that needs one; formation energies were 0.5 eV off for Schottky and Frenkel pairs, nearly all in halides, and a like calculation of neutral oxygen vacancies was 0.8 eV off."}, "notes": ["Charges from +2 to −2 were calculated, in a supercell of 60 atoms whose images lie 10.5 Å apart. There, at one mean-value k-point, away from Γ, VASP relaxed 17 defect structures with PBEsol, and then, with r²SCAN, the best at each charge that the defect held. A relaxation stops, often at its first step in the second functional, once it is predicted to gain under 4 meV more in the first or 8 meV in the second, and that gain is counted. One that runs out of steps may have up to 50 meV left. The size correction (after Kumagai and Oba) uses a static permittivity of 21 to 26 by axis.", "The band edges are HSE06's, by our DFT code, 4.3 eV apart. Aligned by the mean electrostatic potential, HSE06's valence-band top lies 0.55 eV below r²SCAN's, and its conduction-band bottom 0.18 eV above r²SCAN's, whose gap is 3.57 eV with the supercell's settings. These values leave out spin–orbit coupling, which narrows the ground state's gap by 0.46 eV. Unless it is said below, a deep level stays put while those edges move, so its depth changes by that edge's shift.", "An electron that might trap itself beside it wasn't sought. This Sm has no valence electron left to give once the defect's charge is 0, so at +2 the further holes are on the host's atoms. Only the nearest neighbours are listed, so longer bonds may be left out.", "The remaining notes are on the crystal's structure and ground state.", "With spin–orbit coupling a gap in r²SCAN is usually too narrow, so it needn't be nearer the real one than the gap without."], "caution": "Some of these results are doubtful; see the notes after them.", "structure": {"cell": {"a": 6.055, "c": 15.025}, "sites": [["Y", "6a", 0, 0, 0], ["Bi", "6a", 0, 0, 0.2119], ["O", "18b", 0.0464, 0.2907, 0.1118]], "relaxed_in": "r²SCAN", "starting_structure": "a calculated one from the Materials Project"}, "values": {"stable_charges": null, "transition_levels": null, "formation_energy_with_fermi_level_at_valence_band_top_eV": null, "formation_energy_with_fermi_level_in_mid_gap_eV": null}, "ground_state": {"method": "r²SCAN", "program": "our DFT code", "energy_above_hull_meV_per_atom": 65, "magnetic_order": "none"}, "notes_on_the_results": {"notes": ["The defect's levels aren't settled, since the search for a trapped hole found only one that has at most a quarter of its orbital on any one atom, and whose depth this method can't give. Such a carrier can still be a small polaron that one atom shares with its neighbours. By r²SCAN or r²SCAN+rVV10, with the self-interaction taken out, most that we examined had over two thirds of their orbital on seven atoms.", "What follows is what came out all the same, and none of it is settled. As the Fermi level rises through the gap, the defect's charge goes from +2 to 0, then −2. (+2/0) isn't settled: at a charge of +1, its electron might trap itself in so polar a crystal, and no distortion that would trap it was calculated. Whatever that state's energy, the charges +2 and 0 cross 0.93 eV above the valence-band top and 3.37 eV below the conduction-band bottom. The charge of 0 may not be stable at all, since the state at a charge of +1 may lie lower. (0/−2) lies 3.73 eV above the valence-band top and 0.58 eV below the conduction-band bottom. It takes more than one electron at once (negative U), and there the charge −1 lies 0.20 eV higher.", "At a charge of 0, it has 6 O at 2.37 to 2.42 Å, where Bi had 6 O at 2.22 to 2.64 Å. At a charge of +2, it has 6 O at 2.34 to 2.64 Å, where Bi had 6 O at 2.22 to 2.64 Å. At a charge of −2, it has 6 O at 2.30 to 2.47 Å, where Bi had 6 O at 2.22 to 2.64 Å.", "Formation energy, not settled: 0.16 eV with the Fermi level in mid-gap (−1.71 eV at the valence-band top and −1.00 eV at the conduction-band bottom), under the conditions of growth that favour the defect most, with chemical potentials, counted from the elements at 0 K, of −7.67 eV for Sm and −1.66 eV for Bi, in equilibrium with solid Y₂O₃ from the Materials Project, solid Y₃Bi₅O₁₂ (structure by analogy) and solid Sm₂O₃ from the Materials Project. Where the energy is below zero, the defect would form until it had moved the Fermi level. These energies put the crystal 65 meV per atom above its competing phases of other formulas, so it is taken as level with them, which narrows the chemical potentials' range or fixes them.", "At a charge of −2 the defect can capture a hole from the valence-band top, which frees 3.53 eV. Its luminescence isn't settled, since its levels aren't, so these numbers are only for information. The atoms then move, by 11.1 amu^½ Å in mass-weighted distance, and give 1.37 eV to phonons, so the emission peaks at 2.16 eV. Of that relaxation, 0.20 eV is the correction for the cell's size, mostly for the ions' polarisation beyond it. The motion and its forces are only those within the cell. By the forces that set off that motion, the phonons' mean energy is 30 meV, and so the Huang–Rhys factor is 46. That makes the band 0.48 eV wide at half its height in the cold, and 0.66 eV at 300 K. The two states' parabolas cross 0.85 eV up, which is the classical barrier to capture without light. Any error in HSE06's gap passes into these energies. This capture is at the level (−1/−2), 3.53 eV above the valence-band top and 0.77 eV below the conduction-band bottom. That isn't among the levels above, since the state at a charge of −1 misses being stable by 0.20 eV where it comes nearest. In that state, with one unpaired electron and 60% of the atoms' spin on one Bi, it has 6 O at 2.32 to 2.47 Å, where Bi had 6 O at 2.22 to 2.64 Å.", "At a charge of −2 at least one starting structure didn't settle, or rearranged the whole cell, and is left out. The 4f electrons of Sm are held in the core, so any band edge, level or trapping that they would bring is left out.", "These further numbers aren't settled. At a charge of +1 the search for a trapped hole found one that is bound by 0.62 eV, but only 21% of it lies on its leading atom. The distortion that traps the hole costs 0.79 eV, so that its light would peak at 2.90 eV. With a calculated band mass of 0.82 free-electron masses, a hydrogen-like model would bind the electron at a charge of +1 by roughly 0.077 eV.", "The remaining notes are on the crystal's structure and ground state.", "Another structure of this formula, one built by analogy in space group C2/c, lies 14 meV per atom below the crystal.", "Without spin–orbit coupling, a wide gap in r²SCAN of an oxide of Bi is typically within about 10% of the measured edge of absorption."]}, "run_times": {"this_property": ["Our DFT code, r²SCAN single point (10 atoms, 4×4×4 k-mesh): 9 s on 4 vCPUs (Intel Xeon Platinum 8488C).", "Our DFT code, HSE06 single point with band energies (10 atoms, 3×3×3 k-mesh, bands at 4 k-points): 24 s on 16 vCPUs (AMD EPYC).", "Our DFT code, r²SCAN single point with band energies (10 atoms, 5×5×5 k-mesh, bands at 4 k-points): 8 s on 4 vCPUs (AMD EPYC).", "Our DFT code, r²SCAN DFPT Γ-point phonons, permittivity and Born charges with their ground state (10 atoms, 4×4×4 k-mesh, further k-points of its own for the field's response): 20 s on 16 vCPUs (AMD EPYC).", "pydefect, finite-size charge corrections, 23 runs: 2 to 4 s each on 4 vCPUs (AMD EPYC), summing to 69 s.", "Its runs, timed or not, include those on the perfect crystal, and any on an element, but not those behind its hull of competing phases."]}}